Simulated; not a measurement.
{"formula": "Ac2Fe2Ge2N", "space_group": "C2/m", "property": "Mössbauer parameters", "of": {"nucleus": "57Fe"}, "method": {"name": "r²SCAN", "program": "dft"}, "notes": ["The parameters are for atoms at rest. Velocities are for the γ ray of 14.41 keV. The splitting has the sign of eQVzz, for the excited level's tabulated quadrupole moment Q of +160 mb (Stone, IAEA, INDC(NDS)-0833, 2021).", "The isomer shift is against α-iron, at room temperature, from the density at the nucleus by a straight line that is fitted to the measured shifts of 37 sites. A negative field opposes the moment. The field's orbital and dipolar parts are left out. It isn't given as a value for a metal that is under two thirds Fe or has a platinum metal, since in our tests it was 8 to 20 T too small in FeNi, FePt and FeRh, so a small one can even have the wrong sign.", "The gradients are those of the magnetic state, whose order, uneven filling of the orbitals or slight distortion can give a site a gradient or an asymmetry that the structure's symmetry forbids.", "The values leave out spin–orbit coupling.", "The remaining notes are on the crystal's structure and ground state.", "r²SCAN can give a metal moments that are too large, or that the real one lacks, and can choose the wrong order."], "caution": "The crystal's structure or ground state is in some doubt; see the notes after the results.", "values": {"sites": {"Fe": {"isomer_shift_mm_per_s": 0.23, "quadrupole_splitting_mm_per_s": 0.31, "Vzz_1e21_V_per_m2": 1.84, "asymmetry": 0.21, "Vzz_axis": "at 87° to its shortest bond (to N)", "contact_hyperfine_field_T": null, "spin_moment_in_atomic_sphere_μB": 2.53}}}, "structure": {"cell": {"a": 11.602, "b": 4.122, "c": 7.397, "beta": 125.04}, "sites": [["Ac", "4i", 0.4487, 0, 0.7057], ["Fe", "4i", 0.1828, 0, 0.0723], ["Ge", "4i", 0.1866, 0, 0.7381], ["N", "2a", 0, 0, 0]], "relaxed_in": "r²SCAN", "starting_structure": "a calculated one from the Alexandria database"}, "ground_state": {"method": "r²SCAN", "program": "dft", "energy_above_hull_meV_per_atom": 0, "magnetic_order": "antiferromagnetic"}, "notes_on_the_results": {"notes": ["At Fe the calculation gives a contact hyperfine field of −11.0 T.", "By Löwdin's projections, Fe's d orbitals hold 6.57 electrons, and dxy + dx²−y² − (dxz + dyz)/2 − dz² is −0.06, with z along the axis of Vzz. These counts move charge from anions to cations, so they compare only between sites with like neighbours, and to about 0.03 electron. A positive imbalance makes Vzz more positive, but uneven p orbitals, which aren't counted, often outweigh it.", "The remaining notes are on the crystal's structure and ground state.", "In its magnetic order, a distortion strains the crystal by up to 0.5% and shifts atoms by up to 0.02 Å, which is averaged out in the structure that is given."]}, "run_times": {"this_property": ["r²SCAN single point with electric field gradients, 2 runs (14 atoms, spin-polarised): 83 s (330 k-points) and 1.8 min (768 k-points) on 16 vCPUs.", "r²SCAN single point (14 atoms, 432 k-points, spin-polarised): 2.2 min on 16 vCPUs (Intel Xeon).", "Together these used 86 vCPU-minutes."]}}